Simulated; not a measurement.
{"film": "MoSi2", "face": "tetragonal MoSi₂(110)", "precursor": "Mo((CH3)3CN)2(N(CH3)2)2", "co_reactants": ["SiH4"], "about": "A calculated cycle of thermal atomic layer deposition (ALD), in growth on one face of the film itself, so it says nothing of nucleation on another material. Its values are calculated, and use a measurement only where they say so. The precursor and the process may never have been tried, and volatility wasn't calculated. * marks an adsorbed species, (g) a gas and (s) a solid. Formulas show which atoms are joined, and no multiple bonds.", "caveat": "In rev-vdW-DF2's tests of this slab with Cl, CO and an adatom, a finer k-mesh than the energies' moved an energy of adsorption by up to 0.005 eV (0.2%), a wider cell (where the site was the same) by 0.007 eV (0.3%), and more held layers by 0.04 eV (2.1%), where the percentages are of those energies' mean size. The film is taken to be this form of the crystal, though it may grow in another, or be amorphous.", "series": ["Thermal ALD on tetragonal MoSi₂(110) with SiH4, in which the metal's precursor changes", "Thermal ALD on tetragonal MoSi₂(110) from Mo((CH3)3CN)2(N(CH3)2)2, in which the co-reactant changes", "Thermal ALD from Mo((CH3)3CN)2(N(CH3)2)2 and SiH4, in which the film or its face changes"], "conditions": "Mo((CH3)3CN)2(N(CH3)2)2 at 10 Pa for 2 s, then SiH4 at 100 Pa for 10 s, each followed by 5 s in vacuum.", "method": {"slab": "The slab was cut from the crystal at rev-vdW-DF2's lattice (a = 3.215, c = 7.867 Å), and is 6.8 Å thick, with its lowest 50% of atoms held and Mo and Si outermost. In rev-vdW-DF2 its surface energy is 8% above that of the lowest face that was tried, (112), at chemical potentials midway between those of the film's equilibria with its two neighbouring solids.", "dft": "Plane-wave PAW DFT in our DFT code. Each adsorbed fragment and each step was calculated alone on a slab about 11 to 14 Å wide. Learned potentials proposed poses and paths, and rev-vdW-DF2 gave the structures and the adsorbates' harmonic vibrations. r²SCAN+rVV10, optB88-vdW and RPBE are single points on those. optB88-vdW is close kin to rev-vdW-DF2, so their agreement shows little. RPBE has no dispersion, and can leave a molecule unbound on those structures, which acts as a false barrier to its landing, so its kinetics means little for bulky precursors.", "network": "The steps were listed by rule: the loss of each ligand, the scissions of small fragments, chosen transfers of H and of ligands, and the ways to volatile products. A step outside that list may be faster. A metal complex or silane that any of our cycles doses is taken only in the pose in which it lands, even where a step makes it on the face. Some have a form that is lower by 0.2 to about 2 eV, so such a step can be far too slow. A larger ligand breaks down only by the one or two routes that a rough search with the learned potential PET-MAD found easiest, and takes H in one order. That choice matters: for one Ru precursor, adding other cycles' carbon fragments cut the growth 7 to 600 times, and the precursor's own deposition thousands of times.", "rates": "Harmonic transition-state theory, on the adsorbates' own modes less a saddle's lowest, with those under 50 cm⁻¹ raised to that, and ideal gases with their full entropy. There's no tunnelling, and equivalent paths count once. Diffusion and a molecule's landing in its adsorbed state are assumed to have no barrier. An atom joins or leaves a solid, with no barrier, as a bare adatom. On a flat face a lone one usually lies well above the solid, so the last ligand may leave more easily at a real step or island. A metal atom can also do so with one of the face's O, as at a kink, and in a further run with one halogen. Either can give etching, which may or may not be real. Where DFT's layers of a compound film's own elements, or of Al or Zn, gather into islands, atoms also pass straight between those and the solids, which can speed etching as well as growth, though a step's values are a lone adatom's. Other atoms first have to leave theirs.", "simulation": "Our own mean-field rate equations, with 15 sites a nm² and nothing fitted to measurements, ran from the clean face for up to 100 cycles. Residues can go on building up for thousands, so even a growth that isn't marked as still changing may later fall, or stop. By-products never return, one with a metal, Si or B but no C or H leaves no faster than its vapour pressure in that functional allows (where it isn't also a reactant, and the calculated solids and 100 Pa of O2 can make it up; RPBE's is often many powers of ten above the others', and can give false etching), and the face keeps its structure. In a cycle, residues stay on top and block the face, and a solid that their chemical potentials favour is only noted. The precursor was also run by itself, on the steps that all its cycles on this face share, and once more with its metal's carbides, nitrides, oxides and phosphides free to grow and one atomic layer of the film within reach. Any carbon of its own can also become graphite, with no barrier, in a third such run, and in no other. In those three its own O, and its N except on a nitride, are crowded as its other fragments are. No other solid has a surface of its own, so the model can miss the growth of an oxide that ends a real window. The cycles ended sooner only where they repeated exactly, or were very slow to integrate. Any others are marked as still changing if their deposit varied by over 5% plus 0.005 atoms a nm² in the last 30, unless they swing. A swing's mean can depend on the time steps. The metal and each calculated compound of the film's two elements can grow, with no barrier to nucleation or to mixing, though a bare metal atom reaches a compound only through its pure solid, and one atomic layer of the earlier film can react in each cycle, or in the whole of a reactant's run by itself. Many windows rest on that depth. Si or B that nothing takes up stays adsorbed, so its dose limits itself by assumption. Bare foreign adatoms that are under 1e-20 a site name no solid, unless the face also holds islands of them, or bare carbon chains.", "crowding": "A fragment's binding weakens as in DFT's layers of it, or of one with the same two or more atoms other than H, and steeply beyond the densest, which a small cell can make too sharp for a large ligand. Any other, and NH3, is raised by the layer's spreading pressure times its van der Waals footprint, and if it's volatile by at most its binding. Any attraction in DFT's layers is left out, unless single atoms gather into islands. A gas with a calculated vapour pressure counts as volatile above 1e-4 Pa, a sharp switch that can itself start or stop the growth. Only this cycle's own layers lend their curves, so another cycle on this face may crowd the same fragment differently. A molecule that may lie on top of the layer takes almost no room, so one that evaporates slowly can pile up past a layer. A metal complex's saddle is raised as its reactants are, and any other by the mean of its two sides. There are no hydrogen bonds between unlike species, so NH3 and H2O are hindered too much. In 5678 of our rev-vdW-DF2 calculations of a fragment or a saddle in a layer of another, made after this rule was chosen, the mean rise was 0.52 eV, and 0.80 eV by this rule, whose mean error was 0.50 eV (77% of the rises' mean size). 40% of those layers were of O, CO, Cl or F, and 75% on pure metals. A full layer can jam, since a step's products need their whole size in it, which can give a false lack of growth. Growth can be very sensitive to those sizes: making one residue 7% smaller cut one cycle's a hundredfold, and giving fragments that differ only in H their own sizes, in place of one, moved some onsets by over 200 K, in several functionals alike. The model also assumes that H crowds only H, that bare metal atoms crowd only each other, that a co-reactant's own O, N, halogen, Si, B, Al or Zn species crowd only each other (but for O beside a halide or oxide precursor), and that all the rest crowd each other. In DFT's layers those groups do crowd each other. The assumption stands in for a real layer's defects and for reactions on top of it, so the groups' amounts can add up to more than a real face holds. One further run has a single group. Where a layer was calculated in two cells, and its lone fragment binds more strongly in the wider one than in the narrower, that gain is left out, as is any smaller repulsion."}, "checks_against_measurements": ["This model missed our pass mark against published processes (70% of each outcome right, and temperatures within 50 K, better than guessing their median and 75% in order). So did an earlier version, whose cases guided its changes. It ran at its own doses, on flat faces, and is fitted to no case, but wasn't built blind to any. Growth counted, self-limited or not, at any temperature that the paper tried, unless one foreign solid stayed favoured. The figures are rev-vdW-DF2's. Its new cases are too few for a pass. Of 6 processes that grew the metal, it grew it in 3, but all of those are just old cases with one more dose. In 6 that grew an oxide or a nitride, it grew no metal, but nothing else either. For 7 precursors, its temperatures of decomposition were a mean 219 K from the published ones (42% of the absolute temperature; +162 K with its sign), or 120 K (23%; +40 K) if their carbon can become graphite, against 85 K for guessing their median. Many of the published ones are only upper bounds, and one is disputed. On the old cases, which are no test of the changes, it grew the metal in 19 of the 24 that did (RPBE in 4, and rev-vdW-DF2 in 2 if every adsorbate crowds every other), and wrongly in 3 of the 11 that didn't. It was off by 78 K (16%; +58 K) in 18 lowest reported temperatures of growth, against 47 K for guessing, and by 267 K (50%; +255 K) in 8 of decomposition, or 126 K (24%; +37 K) with graphite, against 86 K. Temperatures outside 50 to 650 °C count as those ends, and without graphite 9 of the 15 precursors didn't decompose below 650 °C. Most of the processes that grew the metal burn the ligands of Ru, Rh or Ir, and none confirms the model's growth from a chloride, or of a silicide or an aluminide.", "The model also missed our pass mark on published processes for Co, Cu, Ni, Pt, W and four nitrides, with no silicide or aluminide among them. They were listed beforehand, but the model was then changed after runs on closely related cycles, and a few weren't calculated. In rev-vdW-DF2 it grew the metal in 13 of 15 that did (7 if every adsorbate crowds every other, and 4 in RPBE), though two of those were only a Cu precursor's own decomposition. The count stayed at 13 until more of nitrogen's steps were added, which made it 14, but that came after these results had been seen, so the gain is no test. It grew the metal in just 2 of 12 more that had been set aside as poorer tests. It grew a conducting nitride in 2 of 10 that did, and only from 450 °C. Of 28 that gave an oxide, another nitride or nothing, it wrongly grew the conductor in 11 (4 with that crowding), and nothing in 14. With O₂ or O₃ as the only co-reactant, all 12 processes of Co, Cu, Ni and W really gave oxides, but it gave the metal in 7. It was off by a mean 122 K (23% of the absolute temperature; +89 K with its sign) in 11 lowest reported temperatures of growth, most of all on the nitrides, against 79 K for guessing their median. In 11 temperatures of decomposition, many only bounds and none on Cu or Ni, it was off by 264 K (51%; +264 K), or 135 K (26%; +84 K) with graphite, against 66 K. Those figures count as 650 °C the 2 that didn't grow below that, and the 7 that didn't decompose (1 with graphite).", "Against the tabulated enthalpies of 26 whole reactions of 12 precursors (halides, carbonyls and RuO₄), for each molecule of precursor, the mean absolute error was 1.57 eV (47% of the mean size) in rev-vdW-DF2, 1.59 (47%) in r²SCAN+rVV10, 1.94 (57%) in optB88-vdW and 1.76 (52%) in RPBE. Every one was too far uphill in every method, so the methods' spread doesn't show this error. VASP repeated three of them in all but RPBE, and was a further 0.05 to 0.36 eV uphill (2% to 13% of the error). In rev-vdW-DF2, 93 differences between them of over 0.3 eV (5.1 on average) were 15% off, and 95% had the right sign. So rev-vdW-DF2 missed our pass mark (0.5 eV and 15%). For 3 that burn two precursors' ligands, the mean absolute error was 5.53 eV (8.9% of the mean size) in rev-vdW-DF2, 4.46 (7.1%) in r²SCAN+rVV10, 5.67 (9.1%) in optB88-vdW and 4.88 (7.8%) in RPBE. So rev-vdW-DF2 missed our pass mark (the same).", "Against 15 barriers of small molecules on Ru, Rh, Ir and NiAl, derived from measurements (three are those of functionals that match molecular beams, one of them RPBE), the mean absolute error was 0.41 eV (46% of the mean size) in rev-vdW-DF2, 0.50 (55%) in r²SCAN+rVV10, 0.35 (39%) in optB88-vdW and 0.16 (18%) in RPBE. On average rev-vdW-DF2 put the 7 from the gas 0.56 eV (77%) too low, the 5 splittings on the surface 0.29 eV (31%) too low and the 3 recombinations 0.28 eV (22%) too high. In rev-vdW-DF2, 29 differences between them of over 0.2 eV (0.87 on average) were 58% off, and 86% had the right sign. So rev-vdW-DF2 missed our pass mark (0.2 eV and 25%, with differences under 50% off and 85% right in sign). RPBE met it. Trends between faces are barely tested. No measured case had a halogen, a precursor or a large ligand, or was on Mo or a silicide.", "Against 9 binding energies of H, O and small molecules on Ru, Rh and Ir, derived from measurements, the mean absolute error was 0.33 eV (29% of the mean size) in rev-vdW-DF2, 0.49 (43%) in r²SCAN+rVV10, 0.33 (29%) in optB88-vdW and 0.29 (25%) in RPBE. In rev-vdW-DF2, all of them were too strong. RPBE's error is mostly that of NH₃ and two alkanes, which it binds too weakly or not at all. In rev-vdW-DF2, 7 differences between them of over 0.2 eV (0.61 on average) were 25% off, and 100% had the right sign. So rev-vdW-DF2 missed our pass mark (0.2 eV and 25%, with differences under 50% off and 85% right in sign). Trends between faces are barely tested. No measured case had a halogen, a precursor or a large ligand, or was on Mo or a compound."], "this_network": {"fragments": 76, "steps": {"with a saddle": 114, "with no saddle on their lowest proposed path": 1, "with an estimated top": 2}, "layers": 17}, "how_steps_are_given": "Each functional's list is the reaction energy and the barrier (electronic, in eV), and log10 of the rate constant per second at 200, 300 and 400 °C. All are for the bare face, and count from reactants that lie apart, so crowding changes them. A rate is the constant times each reactant's coverage, and a landing's is for one site at its dose's pressure. The bonds and the prefactor are rev-vdW-DF2's, and the prefactor goes with the electronic barrier at 300 °C. The lists of fastest steps rank only scissions, chosen transfers and desorption, and not additions or most other reverse steps, which may be faster.", "cycle": {"simulation": "rev-vdW-DF2's at 400 °C", "outcome": "no growth of MoSi2, with solid SiC favoured", "route": "A closed route for one unit of film, which doesn't run at any useful rate. It's pieced together from the commonest steps in any of that simulation's cycles, with a preference for taking up a co-reactant and for ordinary by-products.", "net": {"reaction": "Mo((CH3)3CN)2(N(CH3)2)2(g) + 2 SiH4(g) → MoSi2(s) + 2 CH3C(CH2)CH3(g) + 2 CH3NCH2(g) + 6 H2(g) + N2(g)", "electronic energy, and free energy at 200, 300 and 400 °C with each gas at 1 bar, in eV": {"rev-vdW-DF2": [2.15, -3.83, -4.9, -5.98], "r²SCAN+rVV10": [2.53, -3.46, -4.52, -5.6], "optB88-vdW": [2.68, -3.31, -4.37, -5.45], "RPBE": [1.22, -4.77, -5.84, -6.92]}, "agreement": "The functionals agree on the sign at 300 °C, where they differ by up to 1.47 eV, or 30% of its mean size.", "by_other_methods": {"about": "Enthalpy at 298 K, partly from measurement. The gases and the solid's free atoms are in each method, in Gaussians, with rev-vdW-DF2's vibrations. The atoms condense by their elements' measured enthalpies of sublimation (CRC Handbook, 2000), and a compound forms from its elements in rev-vdW-DF2. It has no spin–orbit coupling, whose lowering of a heavy atom would put deposition further downhill. No rate or simulation uses it. Against the tabulated enthalpies of 12 reductions of gaseous halides and oxides by H₂, the mean absolute error was 0.46 eV (20% of the mean size) in ωB97M-V, 0.55 (23%) in ωB97M(2) and 0.35 (15%) in CCSD(T). So ωB97M-V missed our pass mark (0.5 eV and 15%). On the 26 reactions by which the slabs' methods were checked, the mean absolute error was 0.72 eV (21% of the mean size) in ωB97M-V, 0.85 (25%) in ωB97M(2) and 0.32 (9.4%) in CCSD(T). On the 3 that burn ligands, the mean absolute error was 1.68 eV (2.7% of the mean size) in ωB97M-V, 1.68 (2.7%) in ωB97M(2) and 0.32 (2.1%) in CCSD(T) (on the 1 that gave a value). No scored case had Rh or Ir.", "enthalpy_at_25_°C_eV": {"ωB97M-V": -0.05, "ωB97M(2)": 0.81}}}, "doses": [{"dose": "Mo((CH3)3CN)2(N(CH3)2)2", "sum": "Mo((CH3)3CN)2(N(CH3)2)2(g) + 2 Si* → MoSi2(s) + 2 CH3C(CH2)CH3(g) + 2 CH3NCH2(g) + 2 H2(g) + N2(g)", "steps": [{"step": "Mo((CH3)3CN)2(N(CH3)2)2(g) → Mo((CH3)3CN)2(N(CH3)2)2*", "rev-vdW-DF2": [-3.18, 0.0, 3.7, 3.6, 3.6], "r²SCAN+rVV10": [-3.31, 0.0, 3.7, 3.6, 3.6], "optB88-vdW": [-3.28, 0.0, 3.7, 3.6, 3.6], "RPBE": [0.59, 0.59, -14.2, -13.0, -12.1]}, {"step": "Mo((CH3)3CN)2(N(CH3)2)2* → Mo((CH3)3CN)2(CH3NCH2)(N(CH3)2)* + H*", "rev-vdW-DF2": [0.08, 0.38, 9.9, 10.5, 10.9], "r²SCAN+rVV10": [0.14, 0.42, 9.5, 10.1, 10.6], "optB88-vdW": [0.15, 0.38, 10.0, 10.5, 10.9], "RPBE": [0.18, 0.38, 9.9, 10.5, 10.9], "bonds_at_the_saddle": "C–H 1.83 Å", "log10_prefactor": 13.8}, {"step": "Mo((CH3)3CN)2(CH3NCH2)(N(CH3)2)* → Mo((CH3)3CN)2(N(CH3)2)* + CH3NCH2*", "rev-vdW-DF2": [-1.46, 0.41, 8.7, 9.5, 10.0], "r²SCAN+rVV10": [-1.67, 0.39, 9.0, 9.7, 10.2], "optB88-vdW": [-1.41, 0.37, 9.2, 9.9, 10.4], "RPBE": [-1.66, 0.12, 11.9, 12.1, 12.3], "bonds_at_the_saddle": "Mo–N 3.35 Å", "log10_prefactor": 13.1}, {"step": "Mo((CH3)3CN)2(N(CH3)2)* → Mo((CH3)3CN)2* + N(CH3)2*", "rev-vdW-DF2": [-0.13, 0.42, 9.3, 10.0, 10.6], "r²SCAN+rVV10": [-0.07, 0.54, 8.0, 8.9, 9.6], "optB88-vdW": [-0.1, 0.42, 9.3, 10.0, 10.5], "RPBE": [-0.31, 0.58, 7.6, 8.6, 9.3], "bonds_at_the_saddle": "Mo–N 2.97 Å", "log10_prefactor": 13.7}, {"step": "Mo((CH3)3CN)2* → Mo((CH3)3CN)* + (CH3)3CN*", "rev-vdW-DF2": [0.47, 1.35, -1.0, 1.4, 3.1], "r²SCAN+rVV10": [0.37, 1.41, -1.6, 0.9, 2.7], "optB88-vdW": [0.52, 1.39, -1.4, 1.1, 2.9], "RPBE": [0.62, 1.62, -3.9, -0.9, 1.1], "bonds_at_the_saddle": "Mo–N 2.89 Å", "log10_prefactor": 13.3}, {"step": "Mo((CH3)3CN)* → Mo* + (CH3)3CN*", "rev-vdW-DF2": [-0.18, 0.34, 8.3, 8.9, 9.3], "r²SCAN+rVV10": [-0.2, 0.35, 8.1, 8.8, 9.3], "optB88-vdW": [-0.21, 0.31, 8.6, 9.1, 9.6], "RPBE": [0.03, 0.59, 5.6, 6.7, 7.4], "bonds_at_the_saddle": "Mo–C 3.13 Å", "log10_prefactor": 11.9}, {"step": "(CH3)3CN* → CH3C(CH2)(CH3)N* + H*", "times": "2", "rev-vdW-DF2": [0.5, 1.11, 1.9, 3.7, 5.0], "r²SCAN+rVV10": [0.62, 1.22, 0.7, 2.7, 4.1], "optB88-vdW": [0.52, 1.21, 0.8, 2.8, 4.2], "RPBE": [0.68, 1.27, 0.1, 2.3, 3.7], "bonds_at_the_saddle": "C–H 1.68 Å", "log10_prefactor": 13.4}, {"step": "CH3C(CH2)(CH3)N* → CH3C(CH2)CH3* + N*", "times": "2", "rev-vdW-DF2": [-0.34, 0.54, 7.8, 8.8, 9.5], "r²SCAN+rVV10": [0.49, 8.3, 9.2, 9.9], "optB88-vdW": [-0.31, 0.5, 8.3, 9.2, 9.8], "RPBE": [-0.14, 0.57, 7.6, 8.6, 9.3], "bonds_at_the_saddle": "C–N 2.06 Å", "log10_prefactor": 13.6}, {"step": "CH3C(CH2)CH3* → CH3C(CH2)CH3(g)", "times": "2", "rev-vdW-DF2": [1.16, 1.16, 6.4, 8.5, 10.0], "r²SCAN+rVV10": [1.3, 1.3, 4.9, 7.3, 9.0], "optB88-vdW": [1.09, 1.09, 7.2, 9.2, 10.5], "RPBE": [-0.16, 0.0, 13.0, 13.1, 13.1], "log10_prefactor": 18.7}, {"step": "N(CH3)2* → CH3NCH2* + H*", "rev-vdW-DF2": [-0.34, 0.93, 3.3, 4.8, 5.9], "r²SCAN+rVV10": [-0.47, 0.98, 2.8, 4.4, 5.5], "optB88-vdW": [-0.27, 0.94, 3.2, 4.8, 5.8], "RPBE": [0.01, 1.0, 2.5, 4.1, 5.3], "bonds_at_the_saddle": "C–H 1.66 Å", "log10_prefactor": 13.0}, {"step": "CH3NCH2* → CH3NCH2(g)", "times": "2", "rev-vdW-DF2": [2.15, 2.15, -4.0, -0.1, 2.6], "r²SCAN+rVV10": [2.36, 2.36, -6.2, -2.0, 1.0], "optB88-vdW": [2.09, 2.09, -3.3, 0.4, 3.0], "RPBE": [1.02, 1.02, 8.0, 9.8, 11.0], "log10_prefactor": 18.8}, {"step": "2 H* → H2*", "times": "2", "rev-vdW-DF2": [-0.14, 0.15, 11.0, 11.3, 11.5], "r²SCAN+rVV10": [-0.21, 0.1, 11.5, 11.7, 11.8], "optB88-vdW": [-0.1, 0.22, 10.3, 10.7, 11.0], "RPBE": [-0.2, 0.11, 11.4, 11.6, 11.8], "bonds_at_the_saddle": "H–H 1.38 Å", "log10_prefactor": 12.6}, {"step": "H2* → H2(g)", "times": "2", "rev-vdW-DF2": [0.61, 0.61, 8.6, 9.6, 10.3], "r²SCAN+rVV10": [0.69, 0.69, 7.7, 8.9, 9.7], "optB88-vdW": [0.55, 0.55, 9.3, 10.1, 10.7], "RPBE": [0.38, 0.38, 11.1, 11.6, 12.0], "log10_prefactor": 15.0}, {"step": "2 N* → N2*", "rev-vdW-DF2": [1.72, 2.87, -17.5, -12.2, -8.4], "r²SCAN+rVV10": [2.17, 3.35, -22.7, -16.4, -12.1], "optB88-vdW": [1.77, 2.92, -18.1, -12.6, -8.8], "RPBE": [1.21, 2.75, -16.2, -11.1, -7.5], "bonds_at_the_saddle": "N–N 1.88 Å", "log10_prefactor": 13.1}, {"step": "N2* → N2(g)", "rev-vdW-DF2": [1.01, 1.01, 5.2, 6.9, 8.1], "r²SCAN+rVV10": [1.01, 1.01, 5.2, 6.9, 8.1], "optB88-vdW": [1.0, 1.0, 5.3, 7.0, 8.2], "RPBE": [0.56, 0.56, 9.9, 10.8, 11.4], "log10_prefactor": 15.8}, {"step": "Mo* → Mo(s)", "reaction_energy_eV": {"rev-vdW-DF2": -1.89, "r²SCAN+rVV10": -2.04, "optB88-vdW": -1.8, "RPBE": -1.8}}, {"step": "3 Mo(s) + Si* → Mo3Si(s)", "times": "1/3", "reaction_energy_eV": {"rev-vdW-DF2": -0.9, "r²SCAN+rVV10": -1.05, "optB88-vdW": -0.75, "RPBE": -0.99}}, {"step": "5/4 Mo3Si(s) + Si* → 3/4 Mo5Si3(s)", "times": "4/15", "reaction_energy_eV": {"rev-vdW-DF2": -0.4, "r²SCAN+rVV10": -0.45, "optB88-vdW": -0.32, "RPBE": -0.5}}, {"step": "1/7 Mo5Si3(s) + Si* → 5/7 MoSi2(s)", "times": "7/5", "reaction_energy_eV": {"rev-vdW-DF2": -0.23, "r²SCAN+rVV10": -0.28, "optB88-vdW": -0.11, "RPBE": -0.3}}]}, {"dose": "SiH4", "sum": "2 SiH4(g) → 4 H2(g) + 2 Si*", "steps": [{"step": "SiH4(g) → SiH4*", "times": "2", "rev-vdW-DF2": [-1.29, 0.0, 5.2, 5.1, 5.1], "r²SCAN+rVV10": [-1.41, 0.0, 5.2, 5.1, 5.1], "optB88-vdW": [-1.13, 0.0, 5.2, 5.1, 5.1], "RPBE": [-0.62, 0.0, 5.2, 5.1, 5.1]}, {"step": "SiH4* → SiH3* + H*", "times": "2", "rev-vdW-DF2": [0.03, 0.03, 12.8, 12.9, 12.9], "r²SCAN+rVV10": [0.13, 0.13, 11.9, 12.3, 12.5], "optB88-vdW": [-0.03, 0.02, 12.8, 12.9, 12.9], "RPBE": [0.02, 0.03, 12.7, 12.8, 12.8], "bonds_at_the_saddle": "Si–H 2.40 Å", "log10_prefactor": 13.1}, {"step": "SiH3* → SiH2* + H*", "times": "2", "rev-vdW-DF2": [-0.27, 0.22, 11.5, 11.8, 12.1], "r²SCAN+rVV10": [-0.34, 0.22, 11.4, 11.8, 12.0], "optB88-vdW": [-0.21, 0.26, 11.0, 11.4, 11.7], "RPBE": [-0.18, 0.23, 11.3, 11.7, 12.0], "bonds_at_the_saddle": "Si–H 2.51 Å", "log10_prefactor": 13.7}, {"step": "SiH2* → SiH* + H*", "times": "2", "note": "Its top isn't a converged saddle, but is held where a learned potential's was.", "rev-vdW-DF2": [0.09, 0.1, 12.3, 12.4, 12.5], "r²SCAN+rVV10": [0.13, 0.13, 12.1, 12.3, 12.4], "optB88-vdW": [0.07, 0.11, 12.2, 12.3, 12.5], "RPBE": [0.11, 0.11, 12.2, 12.4, 12.5], "log10_prefactor": 13.3}, {"step": "SiH* → Si* + H*", "times": "2", "rev-vdW-DF2": [-0.04, 0.19, 11.4, 11.7, 11.9], "r²SCAN+rVV10": [0.05, 0.3, 10.2, 10.7, 11.0], "optB88-vdW": [-0.04, 0.2, 11.3, 11.6, 11.8], "RPBE": [0.06, 0.26, 10.6, 11.1, 11.3], "bonds_at_the_saddle": "Si–H 2.08 Å", "log10_prefactor": 13.3}, {"step": "2 H* → H2*", "times": "4", "values": "as above"}, {"step": "H2* → H2(g)", "times": "4", "values": "as above"}]}]}, "competing_reactions": {"fastest_steps_of_each_reactant_and_ligand": {"Mo((CH3)3CN)2(N(CH3)2)2*": [{"step": "Mo((CH3)3CN)2(N(CH3)2)2* → Mo((CH3)3CN)2(CH3NCH2)(N(CH3)2)* + H*", "values": "as above"}, {"step": "Mo((CH3)3CN)2(N(CH3)2)2* → Mo((CH3)3CN)2(N(CH3)2)* + N(CH3)2*", "note": "Its top isn't a converged saddle, but is held where a learned potential's was.", "rev-vdW-DF2": [-1.04, 8.3, 9.3, 10.0], "r²SCAN+rVV10": [-1.06, 0.51, 8.5, 9.4, 10.1], "optB88-vdW": [-0.99, 0.56, 7.9, 9.0, 9.7], "RPBE": [-1.5, 0.29, 10.8, 11.3, 11.8], "log10_prefactor": 13.9}, {"step": "Mo((CH3)3CN)2(N(CH3)2)2* → Mo((CH3)3CN)(N(CH3)2)2* + (CH3)3CN*", "rev-vdW-DF2": [-1.88, 0.5, 7.3, 8.2, 8.8], "r²SCAN+rVV10": [-2.14, 0.45, 7.7, 8.5, 9.1], "optB88-vdW": [-1.78, 0.55, 6.7, 7.7, 8.4], "RPBE": [-2.04, 0.56, 6.6, 7.6, 8.3], "bonds_at_the_saddle": "Mo–N 2.98 Å", "log10_prefactor": 12.5}, {"step": "Mo((CH3)3CN)2(N(CH3)2)2* → Mo((CH3)3CN)2(N(CH3)2)2(g)", "rev-vdW-DF2": [3.18, 3.18, -9.4, -3.6, 0.5], "r²SCAN+rVV10": [3.31, 3.31, -10.8, -4.7, -0.4], "optB88-vdW": [3.28, 3.28, -10.4, -4.4, -0.1], "RPBE": [-0.59, 0.0, 13.0, 13.1, 13.1], "log10_prefactor": 24.4}], "SiH4*": [{"step": "SiH4* → SiH3* + H*", "values": "as above"}, {"step": "SiH4* → SiH4(g)", "rev-vdW-DF2": [1.29, 1.29, 1.9, 4.3, 5.9], "r²SCAN+rVV10": [1.41, 1.41, 0.6, 3.2, 5.0], "optB88-vdW": [1.13, 1.13, 3.5, 5.6, 7.1], "RPBE": [0.62, 0.62, 9.0, 10.2, 10.9], "log10_prefactor": 15.6}], "(CH3)3CN*": [{"step": "(CH3)3CN* → CH3C(CH2)(CH3)N* + H*", "values": "as above"}], "N(CH3)2*": [{"step": "N(CH3)2* → CH3NCH2* + H*", "values": "as above"}]}, "the_precursor_alone": {"about": "One dose and purge of the precursor on the clean face at 400 °C, in rev-vdW-DF2's simulation.", "gases_given_off_less_taken_up_per_nm2": {"H2(g)": 6.5, "CH3C(CH2)CH3(g)": 2.5, "HCN(g)": 2.0, "Mo((CH3)3CN)2(N(CH3)2)2(g)": -1.2, "CH3NCH2(g)": 0.49, "N2(g)": 0.044}, "left_on_each_nm2": {"N*": 2.4, "C*": 0.98, "Si*": 0.9, "C2*": 0.5}, "one_of_its_routes": "3/7 MoSi2(s) + Mo((CH3)3CN)2(N(CH3)2)2(g) → 2/7 Mo5Si3(s) + 2 CH3C(CH2)CH3(g) + 2 CH3NCH2(g) + 2 H2(g) + 2 N*", "steps": [{"step": "Mo((CH3)3CN)2(N(CH3)2)2(g) → Mo((CH3)3CN)2(N(CH3)2)2*", "values": "as above"}, {"step": "Mo((CH3)3CN)2(N(CH3)2)2* → Mo((CH3)3CN)2(CH3NCH2)(N(CH3)2)* + H*", "values": "as above"}, {"step": "Mo((CH3)3CN)2(CH3NCH2)(N(CH3)2)* → Mo((CH3)3CN)2(N(CH3)2)* + CH3NCH2*", "values": "as above"}, {"step": "Mo((CH3)3CN)2(N(CH3)2)* → Mo((CH3)3CN)2* + N(CH3)2*", "values": "as above"}, {"step": "Mo((CH3)3CN)2* → Mo((CH3)3CN)* + (CH3)3CN*", "values": "as above"}, {"step": "Mo((CH3)3CN)* → Mo* + (CH3)3CN*", "values": "as above"}, {"step": "(CH3)3CN* → CH3C(CH2)(CH3)N* + H*", "times": "2", "values": "as above"}, {"step": "CH3C(CH2)(CH3)N* → CH3C(CH2)CH3* + N*", "times": "2", "values": "as above"}, {"step": "CH3C(CH2)CH3* → CH3C(CH2)CH3(g)", "times": "2", "values": "as above"}, {"step": "N(CH3)2* → CH3NCH2* + H*", "values": "as above"}, {"step": "CH3NCH2* → CH3NCH2(g)", "times": "2", "values": "as above"}, {"step": "2 H* → H2*", "times": "2", "values": "as above"}, {"step": "H2* → H2(g)", "times": "2", "values": "as above"}, {"step": "Mo* → Mo(s)", "values": "as above"}, {"step": "5/7 MoSi2(s) → 1/7 Mo5Si3(s) + Si*", "times": "3/5", "reaction_energy_eV": {"rev-vdW-DF2": 0.23, "r²SCAN+rVV10": 0.28, "optB88-vdW": 0.11, "RPBE": 0.3}}, {"step": "5/3 Mo(s) + Si* → 1/3 Mo5Si3(s)", "times": "3/5", "reaction_energy_eV": {"rev-vdW-DF2": -0.68, "r²SCAN+rVV10": -0.79, "optB88-vdW": -0.56, "RPBE": -0.77}}]}, "by_thermodynamics": {"about": "Each reactant's most favourable overall reaction by itself or with the film, whatever its rate, among the calculated solids and this network's gases, by rev-vdW-DF2's free energy at 300 °C.", "Mo((CH3)3CN)2(N(CH3)2)2": {"reaction": "13/6 MoSi2(s) + Mo((CH3)3CN)2(N(CH3)2)2(g) → Si3N4(s) + 19/6 MoC(s) + 4/3 SiC(s) + 15/2 CH4(g)", "electronic energy, and free energy at 200, 300 and 400 °C with each gas at 1 bar, in eV": {"rev-vdW-DF2": [-10.04, -14.23, -14.95, -15.66], "r²SCAN+rVV10": [-10.97, -15.16, -15.88, -16.59], "optB88-vdW": [-10.77, -14.96, -15.68, -16.39], "RPBE": [-8.23, -12.43, -13.14, -13.85]}, "agreement": "The functionals agree on the sign at 300 °C, where they differ by up to 2.74 eV, or 18% of its mean size."}, "SiH4": {"reaction": "SiH4(g) → Si(s) + 2 H2(g)", "electronic energy, and free energy at 200, 300 and 400 °C with each gas at 1 bar, in eV": {"rev-vdW-DF2": [-0.24, -0.74, -0.84, -0.94], "r²SCAN+rVV10": [-0.18, -0.69, -0.78, -0.88], "optB88-vdW": [-0.2, -0.7, -0.8, -0.9], "RPBE": [0.0, -0.51, -0.6, -0.7]}, "agreement": "The functionals agree on the sign at 300 °C, where they differ by up to 0.24 eV, or 32% of its mean size."}}, "decomposition_in_the_gas": {"method": "Single points in Gaussian bases in our DFT code, on PBE0-D3(BJ) structures, for the single steps that a search with the learned potential OrbMol-v2 found likeliest. Saddles have transition-state theory's rates, and bonds that break without one a ceiling, from rejoining at every collision. The rates are for 10 Pa of the vapour in 100 Pa of N2, and are forward ones alone, so less is lost where the products rejoin. Surfaces, chains and routes of several steps aren't counted, and can be far faster. Against 5 measured rates of silanes' and aluminium alkyls' eliminations at high pressure, the rates were off by a mean factor of 18.1 in ωB97M-V, 19.8 in PBE0-D3(BJ) and 86.0 in r²SCAN-D4. As free-energy barriers, in ωB97M-V, 8 differences between them of over 0.2 eV (0.68 on average) were 29% off, and 100% had the right sign. So ωB97M-V missed our pass mark (tenfold, with differences under 50% off and 85% right in sign). No transition metal's rate was checked, nor the slowing at low pressure. These rates aren't in the simulation.", "Mo((CH3)3CN)2(N(CH3)2)2": {"fastest_at_400_°C": "Mo((CH3)3CN)2(N(CH3)2)2 → Mo(CH3C(CH3)N)((CH3)3CN)(N(CH3)2)2 + CH3", "log10 of a ceiling on the calculated channels' forward rate per second at 200, 300 and 400 °C": {"ωB97M-V": [-6.4, -2.9, 0.1], "PBE0-D3(BJ)": [-5.2, -2.0, 0.5], "r²SCAN-D4": [-5.2, -1.6, 1.5], "ωB97M(2)": [-6.3, -3.0, -0.6]}}, "SiH4": {"fastest_at_400_°C": "SiH4 → SiH2 + H2", "doubts": ["This molecule is one of the check's. At 837 °C and high pressure, ωB97M-V's rate for single molecules is 7.4 times too slow."], "log10 of the calculated channels' forward rate per second at 200, 300 and 400 °C": {"ωB97M-V": [-13.9, -9.4, -6.3], "PBE0-D3(BJ)": [-14.8, -10.2, -6.9], "r²SCAN-D4": [-15.2, -10.5, -7.2], "ωB97M(2)": [-14.9, -10.2, -7.0], "CCSD(T)": [-14.4, -9.8, -6.7]}}}}, "simulated_growth": {"about": "Simulated every 25 °C. Growth is the metal's atoms a nm² in the last cycle, and counts from 0.15. It's unlimited, as in chemical vapour deposition, if it's over 30 or if a dose of the precursor by itself still deposits over a quarter as much after 200 to 1,900 s of it, on the shared steps, which lack any traps or routes that this cycle's add. That deposit may then still be changing, by tenfold or more. What one reactant deposits otherwise is named at about that share, and etching is a net loss of the metal. Such rates assume an endless supply of gas. Self-limited growth needn't be saturated, since the cycle may clear the residues that stop a reactant by itself. A window is where growth is self-limited, the metal's share of the deposit is within 9 at.% of the film's, the precursor doesn't go on depositing with its residues, and no foreign solid is named. One is named only if it's favoured at the end of every dose (in unlimited growth, of the precursor's), among the elements and the incomplete set of compounds, nearly all binary, that were calculated. The face also has to hold over one atom a nm² of each of its foreign elements, even if only in whole ligands, so a solid may be favoured within a window too. Of several, the one that gains most for each of its atoms is named, though another may be more stable. All four functionals put every checked deposition from a halide, a carbonyl or RuO4 too far uphill, by about half of its enthalpy's mean size, so a lack of growth, or etching, may be false even where they agree.", "doubt": "Any metal from the precursor by itself grows at this compound face's rates, though it would soon cover the face, so such growth may be false. The precursor's carbon has no sink in the model's main runs, so any that stays shuts the face, and limits the growth by assumption. A lack of deposition by the precursor alone, or a window's upper end, is therefore no sign that it's stable. In the other limit, if its carbon can also become graphite with no barrier, which may be too easy, the precursor alone first goes on depositing at 400 °C in rev-vdW-DF2. Only bare C atoms and chains become graphite, so any other fragments can jam the face, and delay that by over 100 K. Near or below the simulated amounts of N*, DFT's layers rebuild the face or react, so their saturation is unsure, and a real face may go on reacting.", "rev-vdW-DF2": {"outcomes": {"50 to 350 °C": "no growth of MoSi2, with solid Si3N4 favoured", "375 to 650 °C": "no growth of MoSi2, with solid SiC favoured"}, "°C": [100, 150, 200, 250, 300, 350, 400], "Mo in a cycle": [0, 0, 0.0056, 0, 0.0055, 0.017, 0.0089], "Si in a cycle": [0.0095, 0.0051, 0.011, 0, 0.011, 0.033, 0.018], "Mo from the precursor alone, with no sink for its carbon": [0, 0.022, 0, 0.005, 0, 0.01, 0.025], "Mo from the precursor alone, if its residues can form solids, and its carbon graphite, with no barrier": [0, 0.018, 0.015, 0.027, 0.0063, 0.028, 0.25], "still_changing_in_the_last_cycle": "350 to 500 and 650 °C", "C left in broken ligands by its first dose": [5.0, 4.9, 5.1, 4.6, 2.4, 1.8, 2.0], "at_400_°C_where_the_cycles_give_no_growth": {"left_on_each_nm2": {"Si*": 15, "C2*": 4.3, "N*": 0.4, "C*": 0.1}, "most_limiting_step": "None was confirmed. Making Mo((CH3)3CN)2(N(CH3)2)2* → Mo((CH3)3CN)2(CH3NCH2)(N(CH3)2)* + H* ten times faster both ways raises the growth a few cycles later from 0.0078 to 0.018, the most of 2 tried that pile up no residue, but that gain fades. Over the last 20 of 200 more cycles the mean growth is 0.0025 with that haste, and 0.0015 without. No other step was followed so long."}}, "r²SCAN+rVV10": {"outcomes": {"50 to 500 °C": "no growth of MoSi2, with solid Si3N4 favoured", "525 to 650 °C": "no growth of MoSi2, with solid SiC favoured"}, "°C": [100, 150, 200, 250, 300, 350, 400], "Mo in a cycle": [0, 0, 0, 0, 0, 0, 0], "Si in a cycle": [0, 0, 0, 0.0067, 0, 0, 0], "Mo from the precursor alone, with no sink for its carbon": [0, 0.0087, 0, 0, 0, 0, 0], "Mo from the precursor alone, if its residues can form solids, and its carbon graphite, with no barrier": [0, 0.0098, 0, 0, 0.0085, 0.005, 0.0052], "still_changing_in_the_last_cycle": "500 to 650 °C", "C left in broken ligands by its first dose": [4.7, 4.5, 4.3, 5.1, 4.3, 2.1, 1.7], "at_400_°C_where_the_cycles_give_no_growth": {"left_on_each_nm2": {"Si*": 16, "N*": 3.5, "C2*": 1.5, "C*": 0.15}, "most_limiting_step": "The face is still slowly filling with C, of which the doses remove less than they bring."}}, "optB88-vdW": {"outcomes": {"50 to 200 °C": "no growth of MoSi2, with solid Si3N4 favoured", "225 to 250 °C": "no growth of MoSi2, with solid C favoured", "275 to 400 °C": "no growth of MoSi2, with solid Si3N4 favoured", "425 to 600 °C": "no growth of MoSi2, with solid SiC favoured", "625 to 650 °C": "no growth of MoSi2, with solid SiC favoured; the precursor by itself deposits more if its residues can form MoC"}, "°C": [100, 150, 200, 250, 300, 350, 400], "Mo in a cycle": [0, 0.01, 0.0096, 0.0058, 0, 0.016, 0.018], "Si in a cycle": [0, 0.02, 0.019, 0.012, 0.0098, 0.032, 0.035], "Mo from the precursor alone, with no sink for its carbon": [0, 0.0086, 0.023, 0, 0.0084, 0.0091, 0.027], "Mo from the precursor alone, if its residues can form solids, and its carbon graphite, with no barrier": [0, 0.0093, 0.026, 0.013, 0.013, 0.017, 0.17], "still_changing_in_the_last_cycle": "150 to 200, 275 to 325 and 375 to 575 °C", "C left in broken ligands by its first dose": [5.0, 5.0, 5.1, 4.3, 1.6, 2.1, 2.4], "at_400_°C_where_the_cycles_give_no_growth": {"left_on_each_nm2": {"Si*": 15, "C2*": 4.2, "N*": 1.2, "C*": 0.16}, "most_limiting_step": "None was confirmed. Making Mo((CH3)3CN)2(N(CH3)2)2* → Mo((CH3)3CN)2(CH3NCH2)(N(CH3)2)* + H* ten times faster both ways raises the growth a few cycles later from 0.016 to 0.042, the most of 4 tried that pile up no residue, but that gain fades. Over the last 20 of 200 more cycles the mean growth is 0.0038 with that haste, and 0.0045 without. No other step was followed so long."}}, "RPBE": {"outcomes": {"50 to 650 °C": "no growth of MoSi2"}, "°C": [100, 150, 200, 250, 300, 350, 400], "Mo in a cycle": [0, 0, 0, 0, 0, 0, 0], "Si in a cycle": [0, 0, 0, 0, 0, 0, 0], "Mo from the precursor alone, with no sink for its carbon": [0, 0, 0, 0, 0, 0, 0], "Mo from the precursor alone, if its residues can form solids, and its carbon graphite, with no barrier": [0, 0, 0, 0, 0, 0, 0], "C left in broken ligands by its first dose": [0, 0, 0, 0, 0, 0, 0], "at_400_°C_where_the_cycles_give_no_growth": {"left_on_each_nm2": {"Si*": 14}}}, "rev-vdW-DF2, if every adsorbate crowds every other": {"50 °C": "no growth of MoSi2, with solid Si3N4 favoured", "75 °C": "no growth of MoSi2, with solid SiC favoured", "100 °C": "no growth of MoSi2, with solid C favoured", "125 to 225 °C": "no growth of MoSi2, with solid Si3N4 favoured", "250 to 625 °C": "no growth of MoSi2", "650 °C": "no growth of MoSi2; the precursor by itself deposits more if its residues can form MoC"}}, "one_simulated_cycle": {"about": "Cycle 100 of rev-vdW-DF2's simulation at 400 °C, on each nm². Only the largest amounts are given.", "doses": [{"dose": "Mo((CH3)3CN)2(N(CH3)2)2", "gases_given_off_less_taken_up": {"H2(g)": 0.046, "CH3C(CH2)CH3(g)": 0.018, "HCN(g)": 0.014, "Mo((CH3)3CN)2(N(CH3)2)2(g)": -0.0089}, "left_after_its_purge": {"Si*": 15, "C2*": 4.3, "N*": 0.41, "C*": 0.11}, "change_in_solids": {}}, {"dose": "SiH4", "gases_given_off_less_taken_up": {"H2(g)": 0.039, "SiH4(g)": -0.02, "N2(g)": 0.0071}, "left_after_its_purge": {"Si*": 15, "C2*": 4.3, "N*": 0.4, "C*": 0.1}, "change_in_solids": {}}], "atoms_still_piling_up_in_each_cycle": {"C": 0.013}}, "simulated_window_up_to_400_°C": {"rev-vdW-DF2": "none", "r²SCAN+rVV10": "none", "optB88-vdW": "none", "RPBE": "none", "agreement": "No functional has one.", "rev-vdW-DF2, if every adsorbate crowds every other": "none"}}